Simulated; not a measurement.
{"formula": "Ca2Sn2Se5", "space_group": "Cmc2_1", "property": "refractive index and optical absorption", "method": {"name": "r²SCAN+rVV10 by independent particles, moved to HSE06's gap, without excitons, local fields, phonons or spin–orbit coupling", "program": "dft", "known_error": "In our tests on 54 crystals with direct gaps over 1.2 eV, it missed the refractive index measured below the gap by 3% on average, while Abbe numbers were about a quarter too high, and absorption near the edge was often only half the measured."}, "caution": "Some of these results are doubtful; see the notes after them.", "structure": {"cell": {"a": 4.035, "b": 19.067, "c": 12.669}, "sites": [["Ca", "4a", 0, 0.1253, 0], ["Ca", "4a", 0, 0.1376, 0.3435], ["Sn", "4a", 0, 0.2086, 0.6357], ["Sn", "4a", 0, 0.4529, 0.2449], ["Se", "4a", 0, 0.0281, 0.6182], ["Se", "4a", 0, 0.2833, 0.9807], ["Se", "4a", 0, 0.334, 0.3321], ["Se", "4a", 0, 0.3507, 0.6672], ["Se", "4a", 0, 0.4732, 0.9068]], "relaxed_in": "r²SCAN+rVV10", "starting_structure": "a calculated one from the Open Quantum Materials Database"}, "values": {"refractive_index_at_long_wavelengths": 2.97, "electronic_permittivity": 8.79, "refractive_index_at_589_nm": 3.07, "refractive_index_at_589_nm_by_polarisation": {"along a": 3.16, "along b": 2.9, "along c": 3.17}, "birefringence_at_long_wavelengths": 0.123, "birefringence_at_589_nm": 0.271, "abbe_number": null, "onset_of_direct_absorption_at_1_per_μm_eV": 1.0, "onset_above_band_gap_eV": 0.56, "onset_of_direct_absorption_at_10_per_μm_eV": 2.49, "direct_absorption_at_589_nm_per_μm": 7.5, "efficiency_of_an_ideal_solar_cell_0.5_μm_thick_by_direct_absorption_percent": 7.9}, "ground_state": {"method": "r²SCAN+rVV10", "program": "dft", "energy_above_hull_meV_per_atom": 96, "magnetic_order": "none"}, "notes_on_the_results": {"notes": ["Every transition is moved up by 0.32 eV, which makes the least direct gap 0.91 eV, as in HSE06. The band gap in HSE06 is 0.43 eV, and without phonons nothing is absorbed between the two.", "The transition across r²SCAN+rVV10's least direct gap, at Γ, is weak: its Kane energy 2|p|²/m is 0.76 eV, as a mean over polarisations (0.00 along a, 2.3 along b and 0.00 along c). The first transition at that point whose mean Kane energy is 1 eV or more lies 0.74 eV higher.", "Some polarisation reaches 1 per μm at 0.92 eV, and at 1.35 eV all of them do, a spread of 0.43 eV. By axis, it is first reached at 1.35 eV along a, 0.92 eV along b and 1.07 eV along c.", "Up to 8 eV, the mean ε₂, smoothed by 0.1 eV, has a peak of 13 at 4.9 eV.", "Light of 589 nm lies above the direct gap, so the index there is the real part of a complex one, which we haven't tested and which can change fast with the wavelength. The mean index rises by 0.1022 from 656 to 486 nm, for an Abbe number of 20.3, which doesn't count, since the crystal absorbs at or near those wavelengths.", "Sunlight (AM1.5G) offers 66.8 mA/cm² above the band gap of 0.43 eV, of which a film 500 nm thick on a mirror, with no reflection at its front, absorbs 48.1 by direct transitions. With only the radiative loss of a perfect absorber with that gap, a film's efficiency would be 7.9%. With so indirect a gap a real film also absorbs with a phonon's help, as silicon does, and could be far more efficient.", "The onsets share the error of HSE06's gap. In our tests on 27 semiconductors to which it gave under 1 eV, HSE06 missed the measured gap by 0.2 eV on average.", "The remaining notes are on the crystal's structure and ground state.", "In r²SCAN+rVV10, a gap as narrow as this crystal's is often half the real one, or less."]}, "run_times": {"this_property": ["HSE06 single point with band energies, 2 runs (18 atoms, 60 k-points): 84 s (bands at 3 k-points) and 91 s (bands at 5 k-points) on 32 vCPUs (Intel Xeon).", "r²SCAN+rVV10 single point with independent-particle optics (18 atoms, 80 k-points, 236 bands, k·p interpolation between the k-points): 84 s on 16 vCPUs (Intel Xeon).", "r²SCAN+rVV10 single point with independent-particle optics (18 atoms, 80 k-points, 1 k-point for the optics, 48 empty bands): 44 s on 16 vCPUs (Intel Xeon).", "Together these used 2.1 vCPU-hours."]}}